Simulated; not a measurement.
{"series": "Capture at the levels of Al_Ga–v_Ga in crystalline InGaZnO₄, with Ga and Zn ordered in rows", "what_changes": "the charge", "about": "These values are gathered from the members' own records, and the series may have further members that aren't given here. A pair of members is compared in the methods that have both. The methods disagree on it if two put it in opposite orders, each by more than any stated margin, and it's otherwise too close to tell if one is within that margin. Signs are counted likewise. A percentage is null where the mean size is within the margin. Agreement between methods doesn't show that they're right.", "quantities": [{"quantity": "the level above the valence band, in eV", "methods_and_checks": ["DFT, in supercells of 120 to 224 sites, with the screened hybrid HSE06, r²SCAN with 1/ε∞ of exact exchange (DD-r²SCAN), the middle-range hybrid HISS and plain r²SCAN. Each has its own band edges and its own curves, along the line between the two charges' minima. A small v is a vacancy. HSE06's levels passed their lab check, missing 55 measured ones, mostly in Si, Ge and GaN, by 0.13 eV on average (10% of the gap), while HISS's and r²SCAN's failed it. HSE06's differences within a host missed by 0.14 eV, nearly their own mean size, its only three in oxides were about 0.4 eV too shallow, and no gate oxide or silicon nitride was checked."], "members": [{"member": "(0/-1)", "note": "-1 is never the stable charge. Its own record has further notes.", "HSE06": 1.87, "DD-r²SCAN": 2.46, "HISS": 2.45, "r²SCAN": 0.81}, {"member": "(-2/-3)", "note": "Its own record has further notes.", "HSE06": 1.73, "DD-r²SCAN": 2.4, "HISS": 2.28}]}, {"quantity": "the mean of the two charges' relaxation energies, in eV", "methods_and_checks": ["DFT, in supercells of 120 to 224 sites, with the screened hybrid HSE06, r²SCAN with 1/ε∞ of exact exchange (DD-r²SCAN), the middle-range hybrid HISS and plain r²SCAN. Each has its own band edges and its own curves, along the line between the two charges' minima. A small v is a vacancy. These missed their lab check: 20 in HSE06, mostly in GaN, were too large by 0.17 eV on average (53% of their mean), as an offset and not a factor, though changes within a host were good to 28%."], "members": [{"member": "(0/-1)", "note": "-1 is never the stable charge. Its own record has further notes.", "HSE06": 1.49, "DD-r²SCAN": 1.59, "HISS": 1.65, "r²SCAN": 1.02}, {"member": "(-2/-3)", "note": "Its own record has further notes.", "HSE06": 1.09, "DD-r²SCAN": 1.33, "HISS": 1.44, "r²SCAN": 0.63}], "agreement": {"margin": 0.03, "all methods": {"on_each_member's_sign": {"disagree": 0}, "on_each_pair's_order": {"disagree": 0}}, "DD-r²SCAN against HSE06": {"on_each_member's_sign": {"disagree": 0}, "on_each_pair's_order": {"disagree": 0}, "mean_difference": 0.17, "mean_absolute_difference_as_percent_of_the_mean_size": 13.2, "mean_absolute_difference_in_changes_between_members_as_percent_of_their_mean_size": 35.0}, "HISS against HSE06": {"on_each_member's_sign": {"disagree": 0}, "on_each_pair's_order": {"disagree": 0}, "mean_difference": 0.255, "mean_absolute_difference_as_percent_of_the_mean_size": 19.8, "mean_absolute_difference_in_changes_between_members_as_percent_of_their_mean_size": 47.5}, "r²SCAN against HSE06": {"on_each_member's_sign": {"disagree": 0}, "on_each_pair's_order": {"disagree": 0}, "mean_difference": -0.465, "mean_absolute_difference_as_percent_of_the_mean_size": 36.0, "mean_absolute_difference_in_changes_between_members_as_percent_of_their_mean_size": 2.5}}}, {"quantity": "the classical barrier to capturing an electron, in eV, where the level is in the gap and the curves give one under 2.5", "methods_and_checks": ["DFT, in supercells of 120 to 224 sites, with the screened hybrid HSE06, r²SCAN with 1/ε∞ of exact exchange (DD-r²SCAN), the middle-range hybrid HISS and plain r²SCAN. Each has its own band edges and its own curves, along the line between the two charges' minima. A small v is a vacancy. These missed their lab check: half of 16 in HSE06 were 0.12 to 2.3 eV where the measured activation energy is under 0.09, so a high one doesn't show that the real capture is slow."], "members": [{"member": "(0/-1)", "note": "-1 is never the stable charge. Its own record has further notes.", "HSE06": 0.03, "DD-r²SCAN": 0.0, "HISS": 0.0, "r²SCAN": 0.02}, {"member": "(-2/-3)", "note": "Its own record has further notes.", "HSE06": 0.0, "DD-r²SCAN": 0.01, "HISS": 0.01, "r²SCAN": 0.0}], "agreement": {"margin": 0.03, "all methods": {"on_each_member's_sign": {"agree": 0, "disagree": 0}, "on_each_pair's_order": {"agree": 0, "disagree": 0}}, "DD-r²SCAN against HSE06": {"on_each_member's_sign": {"agree": 0, "disagree": 0}, "on_each_pair's_order": {"agree": 0, "disagree": 0}, "mean_difference": -0.01, "mean_absolute_difference_as_percent_of_the_mean_size": null, "mean_absolute_difference_in_changes_between_members_as_percent_of_their_mean_size": null}, "HISS against HSE06": {"on_each_member's_sign": {"agree": 0, "disagree": 0}, "on_each_pair's_order": {"agree": 0, "disagree": 0}, "mean_difference": -0.01, "mean_absolute_difference_as_percent_of_the_mean_size": null, "mean_absolute_difference_in_changes_between_members_as_percent_of_their_mean_size": null}, "r²SCAN against HSE06": {"on_each_member's_sign": {"agree": 0, "disagree": 0}, "on_each_pair's_order": {"agree": 0, "disagree": 0}, "mean_difference": -0.005, "mean_absolute_difference_as_percent_of_the_mean_size": null, "mean_absolute_difference_in_changes_between_members_as_percent_of_their_mean_size": null}}}, {"quantity": "the classical barrier to capturing a hole, in eV, where the level is in the gap and the curves give one under 2.5", "methods_and_checks": ["DFT, in supercells of 120 to 224 sites, with the screened hybrid HSE06, r²SCAN with 1/ε∞ of exact exchange (DD-r²SCAN), the middle-range hybrid HISS and plain r²SCAN. Each has its own band edges and its own curves, along the line between the two charges' minima. A small v is a vacancy. These missed their lab check: half of 16 in HSE06 were 0.12 to 2.3 eV where the measured activation energy is under 0.09, so a high one doesn't show that the real capture is slow."], "members": [{"member": "(0/-1)", "note": "-1 is never the stable charge. Its own record has further notes. HSE06's, DD-r²SCAN's, HISS's and r²SCAN's rest on an extended curve.", "HSE06": 0.03, "r²SCAN": 0.0}, {"member": "(-2/-3)", "note": "Its own record has further notes. HSE06's is 0.1 to 0.2, by where the extension begins. HISS's and r²SCAN's rest on an extended curve. In HSE06 the range of the hole's barrier includes an extension from a point at which two orbitals seem to mix, which tends to be too high."}]}]}